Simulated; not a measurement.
{"formula": "CsTlThBr6", "space_group": "P-31c", "property": "relaxed structure and formation energy", "method": {"name": "r²SCAN+rVV10", "program": "our DFT code"}, "notes": ["A learned potential took the relaxation's first steps, and DFT finished it. No distortion of lower symmetry was looked for, except any that an order of spins or orbitals brings, so the crystal may be unstable against one.", "The values with spin–orbit coupling rest on a further run, with no atom moved. All the others leave it out. In our tests on ThN and ThTe, the coupling raised the formation energy by 0.01 eV per atom in our DFT code, but by 0.06 and 0.03 in VASP.", "The hull is built from a list of measured and predicted phases of these elements, in the same method. Most of those were relaxed by a learned potential and then loosely by DFT, which in a few left the potential's cell as it was.", "In our tests the cohesive energies of Th to Cm missed by up to 1 eV per atom.", "Without spin–orbit coupling, which lowers free atoms of Tl, Pb, Bi and Po, the cohesive energy is too high.", "The formation energy is relative to bcc Cs, hcp Tl, fcc Th and solid Br₂.", "Our list of phases has no other structure of this formula, so none was compared.", "Thorium has no stable isotope, so this crystal is radioactive.", "Without spin–orbit coupling, the gap in r²SCAN+rVV10 of a halide of Tl or Pb is typically about 10% too narrow.", "With spin–orbit coupling a gap in r²SCAN+rVV10 is usually too narrow, so it needn't be nearer the real one than the gap without."], "values": {"formation_energy_eV_per_atom": -1.743, "energy_above_hull_meV_per_atom": 74, "cohesive_energy_eV_per_atom": 3.78, "band_gap_eV": 3.85, "gap_is_direct": true, "least_direct_gap_eV": 3.85, "density_g_per_cm3": 4.69, "volume_Å3_per_atom": 41.22, "magnetic_order": "none", "formation_energy_with_spin_orbit_eV_per_atom": -1.721, "band_gap_with_spin_orbit_eV": 3.67, "least_direct_gap_with_spin_orbit_eV": 3.67, "dimensions_of_bonding": 3, "is_polar": false, "nearest_neighbours_Å": {"Th–Br": 2.84, "Tl–Br": 3.32, "Cs–Br": 3.63}, "neighbours": {"Cs": "6 Br at 3.63 Å", "Tl": "6 Br at 3.32 Å", "Th": "6 Br at 2.84 Å [ThBr₆ octahedron, angles 85 to 93°]", "Br": "1 Th at 2.84 Å, 1 Tl at 3.32 Å and 1 Cs at 3.63 Å"}, "lowest_mixture_of_other_formulas": [{"formula": "Cs2ThBr6", "space_group": "P-3m1", "share_of_atoms": 0.5, "formation_energy_eV_per_atom": -2.087, "structure_is_by_analogy": true}, {"formula": "Tl2ThBr6", "space_group": "C2/c", "share_of_atoms": 0.5, "formation_energy_eV_per_atom": -1.547, "structure_is_by_analogy": true}], "energy_above_that_mixture_meV_per_atom": 74}, "structure": {"cell": {"a": 8.579, "c": 11.643}, "sites": [["Cs", "2c", "1/3", "2/3", 0.25], ["Tl", "2b", 0, 0, 0], ["Th", "2d", "2/3", "1/3", 0.25], ["Br", "12i", 0.0692, 0.3856, 0.6117]], "relaxed_in": "r²SCAN+rVV10", "before_relaxation": {"source": "a calculated one from the Alexandria database", "space_group": "P-31c", "cell": {"a": 8.629, "c": 12.629}, "sites": [["Cs", "2c", "1/3", "2/3", 0.25], ["Tl", "2b", 0, 0, 0], ["Th", "2d", "2/3", "1/3", 0.25], ["Br", "12i", 0.0705, 0.3878, 0.6201]]}}, "notes_on_the_results": {"notes": ["Through its 6 Br, Tl shares corners with 6 Th. Through its 6 Br, Th shares corners with 6 Tl. That count leaves out Cs.", "No moments survive from a start with parallel spins.", "The band gap is direct, at Γ."], "on_the_method": {"known_error": "On compounds with a large volume per atom in our tests, it missed measured formation enthalpies by 0.06 eV per atom and volumes by 1.7% on average. Its competing phases and elements may have used any of our builds. Put on one zero, their energies agreed within 0.13 meV per atom in nine of ten, but about one magnetic run in fifty ended in another state."}}, "run_times": {"relaxation_and_ground_state": ["The learned potential PET-MAD, first guess at the structure, which DFT may not use (18 atoms): 15 s on 4 vCPUs (AMD EPYC).", "Our DFT code, r²SCAN+rVV10 single point, 2 runs (18 atoms): 18 s (12 k-points) and 31 s (18 k-points, spin-polarised) on 4 vCPUs (Intel Xeon).", "Our DFT code, r²SCAN+rVV10 relaxation, 2 runs (18 atoms): 13 s (81 k-points, 2 steps) and 15 s (18 k-points, 6 steps) on 16 vCPUs (Intel Xeon).", "Our DFT code, r²SCAN+rVV10 single point with band energies, 2 runs (18 atoms, 18 k-points): 5 s (bands at 10 k-points) and 16 s (bands at 32 k-points) on 16 vCPUs.", "Our DFT code, r²SCAN+rVV10+SOC single point with band energies, 2 runs (18 atoms, 12 k-points): 15 s (bands at 8 k-points) and 37 s (with a search for the band edges over many further k-points) on 16 vCPUs.", "Together these used 31 vCPU-minutes."]}}